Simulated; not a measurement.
{"formula": "Sr2Pt3SnGe4", "space_group": "P-4m2", "property": "plasma frequency and Fermi velocity", "method": {"name": "r²SCAN", "program": "The DFT code and BoltzTraP2 26.3.1", "known_error": "In our tests on 28 metals, its plasma frequencies missed the measured ones by 13% in the median and were mostly too high, most of all in the magnets Fe and FeSn, at 1.7 and 2.6 times the measured."}, "notes": ["BoltzTraP2 interpolated the bands from 252 irreducible k-points. The sums over the Fermi surface are at 300 K, without spin–orbit coupling. The plasma frequency is Drude's, unscreened. All electrons are taken to have one mean free path λ, which isn't calculated. Correlations that make electrons heavier are left out."], "values": {"plasma_frequency_eV": 4.31, "rms_fermi_velocity_1e5_m_per_s": 6.34, "resistivity_times_mean_free_path_1e-16_ohm_m2": 18.2, "lowest_plasma_frequency_eV": 2.57, "highest_plasma_frequency_eV": 4.96, "resistivity_times_mean_free_path_along_best_axis_1e-16_ohm_m2": 14.2, "resistivity_times_mean_free_path_along_worst_axis_1e-16_ohm_m2": 41.5}, "structure": {"cell": {"a": 4.412, "c": 10.645}, "sites": [["Sr", "2g", 0, 0.5, 0.2607], ["Pt", "1a", 0, 0, 0], ["Pt", "2g", 0, 0.5, 0.6147], ["Sn", "1b", 0.5, 0.5, 0], ["Ge", "1c", 0.5, 0.5, 0.5], ["Ge", "1d", 0, 0, 0.5], ["Ge", "2g", 0, 0.5, 0.8474]], "relaxed_in": "r²SCAN", "starting_structure": "a calculated one from the Alexandria database"}, "ground_state": {"method": "r²SCAN", "program": "dft", "energy_above_hull_meV_per_atom": 46, "magnetic_order": "none"}, "notes_on_the_results": {"notes": ["The plasma frequency is 4.96 eV in the ab plane and 2.57 along c, with a root mean square of 4.31. On their own k-mesh, these sums have 0.37 states per eV and atom at the Fermi level.", "The resistivity times λ is 14.2 × 10⁻¹⁶ Ω m² in the ab plane and 41.5 along c, with a harmonic mean of 18.2."]}, "run_times": {"this_property": ["r²SCAN single point with band energies (10 atoms, 256 k-points, bands at 50 k-points): 48 s on 4 vCPUs (Intel Xeon).", "r²SCAN single point with band energies, 4 runs (10 atoms, 256 k-points): from 12 s (bands at 252 k-points) to 28 s (bands at 320 k-points) on 16 vCPUs, summing to 74 s.", "BoltzTraP2, band interpolation and Boltzmann transport, 3 runs (10 atoms, 5 bands): from 5 s (50 irreducible k-points) to 7 s (252 irreducible k-points) on 4 vCPUs (AMD EPYC), summing to 17 s.", "Together these used 24 vCPU-minutes."]}}